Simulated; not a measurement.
{"formula": "RhPd3", "space_group": "Pm-3m", "property": "orbital make-up of the electronic states", "method": {"name": "r²SCAN, with Löwdin's projections of the states", "program": "our DFT code", "known_error": "In our tests on 61 crystals, our DFT code and VASP agreed within 0.05 eV on a centre and 1 point on a share nine times in ten, but another choice of orbitals often changes a share by 10 to 60% of itself, and typically moves a centre by 0.1 eV, or by 0.3 for an early metal's d and 0.7 for a metal's p."}, "notes": ["Our DFT code projects the states on free atoms' orbitals, made orthogonal by Löwdin's method, and our own script averages over energy, so counts and shares are approximate.", "A shell's centre is the mean energy of the middle 80% of its filled states, over all its element's atoms, and its marks are the means around their 10% and 90% points. Its count includes its share of the bonds, so a formally empty shell has one too.", "Energies are from the Fermi level, and states are counted down to −12 eV. A shell may have gaps between its marks, so its centre is a mean and needn't be a level. Weight in a distant band can pull a mark far out, and the centre too.", "Densities of states are of both spins, and are converged to about 5%, except beside narrow peaks and in dips. Those at the Fermi level are averaged over about 0.1 eV, so beside a steep edge they take in its tail.", "The rest of the states lies in shells that aren't named, such as most elements' outer s, or in no orbital, as between the atoms. Most metals' empty p shells aren't projected on, so their neighbours' counts and shares take in part of that weight.", "The remaining notes are on the crystal's structure and ground state.", "r²SCAN can give a metal moments that are too large, or that the real one lacks, and can choose the wrong order."], "caution": "The crystal's structure or ground state is in some doubt; see the notes after the results.", "values": {"filled_shells": {"Rh 4d": {"electrons_per_atom": 8.2, "centre_eV": -2.31, "lower_mark_eV": -4.8, "upper_mark_eV": -0.3}, "Pd 4d": {"electrons_per_atom": 9.2, "centre_eV": -2.87, "lower_mark_eV": -4.9, "upper_mark_eV": -0.7}}, "states_at_the_fermi_level_per_eV_per_atom": 1.34, "mean_states_per_eV_per_atom_in_ranges_from_the_fermi_level": {"−1.5 to 0 eV": 1.6, "−0.3 to 0 eV": 1.51, "0 to 0.3 eV": 1.08, "0 to 1.5 eV": 0.63}, "shares_at_the_fermi_level_percent": {"Pd 4d": 58, "Rh 4d": 37, "the rest": 5}, "states_at_the_fermi_level_per_eV_per_atom_of_its_element": {"Rh 4d": 1.96, "Pd 4d": 1.03}}, "structure": {"cell": {"a": 3.894}, "sites": [["Rh", "1a", 0, 0, 0], ["Pd", "3c", 0, 0.5, 0.5]], "relaxed_in": "r²SCAN", "starting_structure": "a calculated one from the Alexandria database"}, "ground_state": {"method": "r²SCAN", "program": "our DFT code", "energy_above_hull_meV_per_atom": 83, "magnetic_order": "ferromagnetic"}, "notes_on_the_results": {"notes": ["Within 1.5 eV of the Fermi level the density of states, per eV and atom and averaged over about 0.1 eV, is highest (2.02) at −0.35 eV. Within 1.5 eV of the Fermi level it is lowest (0.24) at +1.35 eV.", "The remaining notes are on the crystal's structure and ground state.", "Another structure of this formula, one from the Materials Project in space group I4/mmm, lies 25 meV per atom below the crystal.", "The ground state leaves out spin–orbit coupling, which is strong on Rh, and can change or remove the moments, and with them the order and any gap."]}, "run_times": {"this_property": ["Our DFT code, r²SCAN single point with density of states (4 atoms, 9×9×9 k-mesh, 17×17×17 k-mesh for the density of states, spin-polarised): 35 s on 4 vCPUs (Intel Xeon)."]}}